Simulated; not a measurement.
{"formula": "Y6InGe2Te3", "space_group": "C2/m", "property": "plasma frequency and Fermi velocity", "method": {"name": "r²SCAN+rVV10", "program": "The DFT code and BoltzTraP2 26.3.1", "known_error": "In our tests on 28 metals, its plasma frequencies missed the measured ones by 13% in the median and were mostly too high, most of all in the magnets Fe and FeSn, at 1.7 and 2.6 times the measured."}, "notes": ["BoltzTraP2 interpolated the bands from 1352 irreducible k-points. The sums over the Fermi surface are at 300 K, without spin–orbit coupling. The plasma frequency is Drude's, unscreened. All electrons are taken to have one mean free path λ, which isn't calculated. Correlations that make electrons heavier are left out."], "values": {"plasma_frequency_eV": 1.99, "rms_fermi_velocity_1e5_m_per_s": 3.69, "resistivity_times_mean_free_path_1e-16_ohm_m2": 48.1, "lowest_plasma_frequency_eV": 1.52, "highest_plasma_frequency_eV": 2.37, "resistivity_times_mean_free_path_along_best_axis_1e-16_ohm_m2": 33.8, "resistivity_times_mean_free_path_along_worst_axis_1e-16_ohm_m2": 76.7}, "structure": {"cell": {"a": 18.875, "b": 4.219, "c": 8.749, "beta": 104.58}, "sites": [["Y", "4i", 0.1671, 0, 0.1059], ["Y", "4i", 0.1745, 0, 0.5658], ["Y", "4i", 0.4914, 0, 0.7461], ["In", "2a", 0, 0, 0], ["Ge", "4i", 0.3329, 0, 0.6657], ["Te", "2c", 0, 0, 0.5], ["Te", "4i", 0.3351, 0, 0.1685]], "relaxed_in": "r²SCAN+rVV10", "starting_structure": "a calculated one from the Alexandria database"}, "ground_state": {"method": "r²SCAN+rVV10", "program": "dft", "energy_above_hull_meV_per_atom": 73, "magnetic_order": "none"}, "notes_on_the_results": {"notes": ["The plasma frequency is 2.37 eV along b, 1.98 at 11° from the normal to the bc plane and 1.52 at 11° from c, with a root mean square of 1.99. On their own k-mesh, these sums have 0.31 states per eV and atom at the Fermi level.", "The resistivity times λ is 33.8 × 10⁻¹⁶ Ω m² along b, 50.6 at 12° from the normal to the bc plane and 76.7 at 12° from c, with a harmonic mean of 48.1."]}, "run_times": {"this_property": ["r²SCAN+rVV10 single point with band energies, 7 runs (12 atoms, 160 k-points): from 17 s (bands at 320 k-points) to 44 s (bands at 1,352 k-points) on 16 vCPUs, summing to 3.7 min.", "BoltzTraP2, band interpolation and Boltzmann transport, 4 runs (12 atoms, 6 bands): from 2 s (69 irreducible k-points) to 8 s (1,352 irreducible k-points) on 4 vCPUs (Intel Xeon), summing to 15 s.", "Together these used 60 vCPU-minutes."]}}